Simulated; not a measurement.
{"material": "BaMgGe", "space_group": "P4/nmm (129)", "method": "Plane-wave PAW DFT in our DFT code, on a perfect, fully ordered crystal, which may really be disordered, or stable only at another pressure or temperature. The main method, r²SCAN, relaxed it at 0 K within its space group, and searched its primitive cell for a lower electronic or magnetic state. Its Fermi surface is in r²SCAN, PBEsol, LAK (the meta-GGA of Lebeda, Aschebrock and Kümmel), HSE06 and r²SCAN with spin–orbit coupling, all from that structure and any moments, with no further search. Spin–orbit coupling is left out unless it's named. The interpolated bands were cut into sheets at a row of energies, for a thermal mean at 295 K, and Chambers's formula was summed over the electrons' semiclassical orbits on them, without magnetic breakdown. Except in any section on phonons, the scattering isn't calculated. Every state is assumed to have either the same mean free path λ or the same relaxation time, whose size then cancels from the weak-field Hall coefficient.", "definitions": "The Hall tensor R is that of E = (R B) × J, and is negative for electrons. Its mean is a third of its trace. The Hall density is 1/|eR|, from that mean, and counts the carriers only for a single round pocket. ρλ is the resistivity times an equal path, and its mean is that of the mean conductivity. The Hall mobility is the size of the mean R over the mean resistivity, so in an anisotropic metal it mixes directions. It's left out where the anisotropy is extreme, or puts it above the mobility for every choice of axes. The ballistic conductance is per area of the named plane. x lies along a, y in the plane of a and b, and z at right angles to both.", "tests": "Our tests, as shares of a Hall tensor's largest component (or of 0.5e-10 m³/C, if that is more), for assumed scattering: in the main method, finer meshes and sheets moved about 4,000 metals' tensors at 0 K by a median 0.3%, about one in 100 by over 10%, and the worst by 56%. Our own sum over the triangles stands in for the orbits where the usual sheets failed, where ρλ differs over tenfold between directions, or where the tensors at 0 and 295 K lie very far apart. In PBEsol, VASP with BoltzTraP2 repeated 131 cells of up to 8 atoms within a median 2.5% for equal paths and 5% for equal times, though a tenth were over about 20% off, and the worst 73%. The finer settings moved the mean transverse magnetoresistance at 100 T nm by a median 0.3% of itself and up to 20%, where it's over 0.001%. HSE06's k-mesh is twice as coarse as the others', and neither it nor the phonons' meshes were tested.", "lab_check": "Our Hall coefficients missed their lab check, which was fixed beforehand for equal paths. In 15 nonmagnetic compounds at room temperature, two of them silicides and none an aluminide, the main method's differed from the measured ones by a median 59%, with one sign wrong, and 5 of 14 elements' signs were wrong too. For equal times the compounds' differed by 57%, with no sign wrong. With the phonons' own scattering they differed by 39%, with no sign wrong, in the 14 that gave a value. Most of the measurements are of films or were read off figures, and three doubtful ones were left out. Other studies of three of our worst misses, which we looked for only afterwards, differ from those used by up to tenfold and lie nearer to ours, so these figures may overstate our errors up to twofold.", "doubts": ["Some of these results are doubtful; see the notes after them."], "with_the_phonons'_scattering": "Its phonons weren't calculated, so its stability is unchecked too.", "Hall_coefficient_at_295_K_for_assumed_scattering_1e-10_m3_C": {"r²SCAN": {"equal_mean_free_paths": {"field along a": -1.17, "field along c": 25.6, "mean": 7.75}, "equal_relaxation_times": {"field along a": -17.0, "field along c": -36.7, "mean": -23.6}}, "PBEsol": {"equal_mean_free_paths": {"field along a": -33.0, "field along c": 49.3, "mean": -5.54}, "equal_relaxation_times": {"field along a": -11.1, "field along c": 15.3, "mean": -2.29}}, "LAK": {"equal_mean_free_paths": {"field along a": -2.9, "field along c": 27.9, "mean": 7.37}, "equal_relaxation_times": {"field along a": -21.9, "field along c": -36.5, "mean": -26.8}}, "HSE06": {"equal_mean_free_paths": {"field along a": 13.2, "field along c": 16.5, "mean": 14.3}, "equal_relaxation_times": {"field along a": -21.3, "field along c": -58.1, "mean": -33.6}}, "r²SCAN with spin–orbit coupling": {"equal_mean_free_paths": {"field along a": -20.1, "field along c": 50.0, "mean": 3.25}, "equal_relaxation_times": {"field along a": -40.9, "field along c": -25.5, "mean": -35.8}}}, "its_mean_for_equal_paths": {"sign": "The methods disagree on its sign.", "range_across_methods_1e-10_m3_C": 19.8, "as_percent_of_their_mean_size": 260.0, "equal_times_give_the_opposite_sign_in": ["r²SCAN", "LAK", "HSE06", "r²SCAN with spin–orbit coupling"]}, "from_that_mean": {"PBEsol": {"sign": "as of electrons", "Hall_density_1e22_per_cm3": 1.13, "Hall_density_per_atom": 0.324, "Hall_mobility_for_each_nm_of_path_cm2_V_s": 0.466}}, "by_band_in_r²SCAN_for_equal_paths": {"about": "The bands near the Fermi level, upwards in energy, but for those with next to no part. Two that a screw axis sticks together on a face of the zone count as one.", "bands": [{"percent_of_the_conductivity": 54.8, "part_of_the_mean_Hall_coefficient_1e-10_m3_C": 82.5}, {"percent_of_the_conductivity": 45.2, "part_of_the_mean_Hall_coefficient_1e-10_m3_C": -74.7}]}, "magnetoresistance": {"about": "The rise of the resistivity in a field, in % and to no finer than 0.001, for equal paths. It depends only on the field times the path. A mean is over fields and currents along x, y and z. These values have no lab check.", "transverse_mean": {"r²SCAN": {"100 T nm": 3.2, "1000 T nm": 97.0}, "PBEsol": {"100 T nm": 3.3, "1000 T nm": 91.0}, "LAK": {"100 T nm": 3.1, "1000 T nm": 96.0}, "HSE06": {"100 T nm": 3.3, "1000 T nm": 100.0}, "r²SCAN with spin–orbit coupling": {"100 T nm": 3.1, "1000 T nm": 110.0}}, "longitudinal_mean": {"r²SCAN": {"100 T nm": 0.86, "1000 T nm": 6.8}, "PBEsol": {"100 T nm": 1.1, "1000 T nm": 13.0}, "LAK": {"100 T nm": 0.86, "1000 T nm": 6.6}, "HSE06": {"100 T nm": 0.8, "1000 T nm": 5.4}, "r²SCAN with spin–orbit coupling": {"100 T nm": 0.91, "1000 T nm": 11.0}}, "in_r²SCAN_at_100_T_nm": {"field along x": {"current along x": 1.0, "current along y": 3.2, "current along z": 1.1}, "field along y": {"current along x": 3.2, "current along y": 1.0, "current along z": 1.1}, "field along z": {"current along x": 5.2, "current along y": 5.2, "current along z": 0.54}}}, "Fermi_surface": {"r²SCAN": {"rho_lambda_1e-16_ohm_m2": {"along a": 135.0, "along c": 306.0, "mean": 166.0}, "mean_speed_1e5_m_s": 4.68, "ballistic_conductance_1e15_S_m2": {"(001)": 0.0312, "(100)": 0.0524, "(110)": 0.0501, "(101)": 0.0473, "(111)": 0.0484}}, "PBEsol": {"rho_lambda_1e-16_ohm_m2": {"along a": 96.8, "along c": 220.0, "mean": 119.0}, "mean_speed_1e5_m_s": 4.76, "ballistic_conductance_1e15_S_m2": {"(001)": 0.0439, "(100)": 0.0724, "(110)": 0.071, "(101)": 0.0654, "(111)": 0.0682}}, "LAK": {"rho_lambda_1e-16_ohm_m2": {"along a": 136.0, "along c": 305.0, "mean": 167.0}, "mean_speed_1e5_m_s": 4.71, "ballistic_conductance_1e15_S_m2": {"(001)": 0.0313, "(100)": 0.0524, "(110)": 0.05, "(101)": 0.0472, "(111)": 0.0482}}, "HSE06": {"rho_lambda_1e-16_ohm_m2": {"along a": 150.0, "along c": 368.0, "mean": 187.0}, "mean_speed_1e5_m_s": 5.05, "ballistic_conductance_1e15_S_m2": {"(001)": 0.0266, "(100)": 0.0471, "(110)": 0.0449, "(101)": 0.0423, "(111)": 0.0432}}, "r²SCAN with spin–orbit coupling": {"rho_lambda_1e-16_ohm_m2": {"along a": 145.0, "along c": 300.0, "mean": 175.0}, "mean_speed_1e5_m_s": 4.4, "ballistic_conductance_1e15_S_m2": {"(001)": 0.0304, "(100)": 0.049, "(110)": 0.0474, "(101)": 0.0447, "(111)": 0.0459}}}, "at_0_K": {"Hall_coefficient_1e-10_m3_C": {"r²SCAN": {"equal_mean_free_paths": {"field along a": 6.65, "field along c": 17.9, "mean": 10.4}, "equal_relaxation_times": {"field along a": -12.7, "field along c": -41.7, "mean": -22.4}}, "PBEsol": {"equal_mean_free_paths": {"field along a": -35.2, "field along c": 54.9, "mean": -5.19}, "equal_relaxation_times": {"field along a": -9.24, "field along c": 14.5, "mean": -1.32}}, "LAK": {"equal_mean_free_paths": {"field along a": 4.48, "field along c": 20.8, "mean": 9.93}, "equal_relaxation_times": {"field along a": -17.9, "field along c": -41.1, "mean": -25.6}}, "HSE06": {"equal_mean_free_paths": {"field along a": 18.8, "field along c": 8.35, "mean": 15.3}, "equal_relaxation_times": {"field along a": -17.8, "field along c": -63.5, "mean": -33.1}}, "r²SCAN with spin–orbit coupling": {"equal_mean_free_paths": {"field along a": -19.4, "field along c": 55.9, "mean": 5.67}, "equal_relaxation_times": {"field along a": -38.3, "field along c": -24.8, "mean": -33.8}}}, "largest_change_of_a_component_with_finer_meshes_and_sheets_in_r²SCAN": {"equal_mean_free_paths": {"1e-10_m3_C": 0.22, "percent_of_the_largest_component": 1.2}, "equal_relaxation_times": {"1e-10_m3_C": 0.12, "percent_of_the_largest_component": 0.3}}}, "copper_calculated_likewise": {"Hall_coefficient_at_295_K_1e-10_m3_C": {"with_the_phonons'_scattering": {"r²SCAN": -0.399, "PBEsol": -0.389, "RPBE": -0.477}, "equal_mean_free_paths": {"r²SCAN": -0.357, "PBEsol": -0.358, "LAK": -0.35, "HSE06": -0.375}, "equal_relaxation_times": {"r²SCAN": -0.452, "PBEsol": -0.453, "LAK": -0.444, "HSE06": -0.472}}, "transverse_magnetoresistance_at_100_T_nm_percent": {"r²SCAN": 0.027, "PBEsol": 0.027, "LAK": 0.027, "HSE06": 0.028}}, "structure_in_r²SCAN": {"conventional_cell": {"lengths_A": [4.6744, 4.6744, 7.8949], "angles_deg": [90.0, 90.0, 90.0]}, "primitive_vectors_A": [[4.6744, 0.0, 0.0], [0.0, 4.6744, 0.0], [0.0, 0.0, 7.8949]], "fractional_sites": [["Ba", 0.5, 0.0, 0.3382], ["Ba", 0.0, 0.5, 0.6618], ["Mg", 0.0, 0.0, 0.0], ["Mg", 0.5, 0.5, 0.0], ["Ge", 0.5, 0.0, 0.7951], ["Ge", 0.0, 0.5, 0.2049]]}, "notes_on_the_results": {"doubts": ["In r²SCAN, LAK, HSE06 and r²SCAN with spin–orbit coupling its Fermi surface is small, so a slight shift of its bands or slight doping could change these values greatly.", "The mean Hall coefficient's sign depends on the scattering: r²SCAN's for equal paths is the opposite of that for equal times, and so may be wrong.", "In r²SCAN its bands' parts of the mean Hall coefficient for equal paths nearly cancel, so unequal scattering could change even its sign.", "In r²SCAN its ρλ differs 2.3-fold between directions, so a polycrystal's Hall coefficient can lie far from this mean."]}, "run_times": ["r²SCAN relaxation of the crystal, with a search for lower electronic states, in our DFT code (6 atoms): 38 s on 32 vCPUs (AMD EPYC).", "r²SCAN Fermi sheets at 295 K, with their orbits in a magnetic field, in our DFT code (6 atoms): 61 s on 16 vCPUs (Intel Xeon).", "r²SCAN Fermi sheets at 0 K, with their orbits in a magnetic field, in our DFT code, 2 runs (6 atoms): 16 to 57 s each on 16 vCPUs (AMD EPYC, Intel Xeon).", "PBEsol Fermi sheets at 295 K, with their orbits in a magnetic field, in our DFT code (6 atoms): 46 s on 16 vCPUs (Intel Xeon).", "PBEsol Fermi sheets at 0 K, with their orbits in a magnetic field, in our DFT code (6 atoms): 28 s on 16 vCPUs (Intel Xeon).", "LAK Fermi sheets at 295 K, with their orbits in a magnetic field, in our DFT code (6 atoms): 34 s on 16 vCPUs (AMD EPYC).", "LAK Fermi sheets at 0 K, with their orbits in a magnetic field, in our DFT code (6 atoms): 12 s on 16 vCPUs (AMD EPYC).", "HSE06 Fermi sheets at 295 K, with their orbits in a magnetic field, in our DFT code (6 atoms): 200 s on 16 vCPUs (Intel Xeon).", "HSE06 Fermi sheets at 0 K, with their orbits in a magnetic field, in our DFT code (6 atoms): 55 s on 16 vCPUs (Intel Xeon).", "r²SCAN with spin–orbit coupling Fermi sheets at 295 K, with their orbits in a magnetic field, in our DFT code (6 atoms): 54 s on 16 vCPUs (Intel Xeon).", "r²SCAN with spin–orbit coupling Fermi sheets at 0 K, with their orbits in a magnetic field, in our DFT code (6 atoms): 33 s on 16 vCPUs (AMD EPYC)."]}